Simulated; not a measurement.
{"formula": "Tl3Cu2CrF9", "space_group": "C2/m", "property": "magnetic ground state among collinear orders", "method": {"name": "r²SCAN+U (U = 3 eV on Cu and 1 eV on Cr)", "program": "dft", "known_error": "On oxides and halides with a U in our tests, it told rightly whether a magnet has a net moment or is an antiferromagnet in 158 of 184, missed measured ordered moments by 0.3 μB on average, and gave an order to 10 of 11 that really have none. Its competing phases and elements may have used any of our builds. Put on one zero, their energies agreed within 0.13 meV per atom in nine of ten, but about one magnetic run in fifty ended in another state."}, "notes": ["The moments are spins alone, and a site's is that within a sphere whose radius is about 0.4 of its atom's shortest bond.", "A label such as F2 counts that element's sites, in the structure's order.", "The values with spin–orbit coupling rest on a further run, with no atom moved and the spins started along c. All the others leave it out."], "caution": "Some of these results are doubtful; see the notes after them.", "structure": {"cell": {"a": 10.697, "b": 5.654, "c": 7.269, "beta": 96.59}, "sites": [["Tl", "2a", 0, 0, 0], ["Tl", "4i", 0.3315, 0, 0.685], ["Cu", "4i", 0.3393, 0, 0.16], ["Cr", "2c", 0, 0, 0.5], ["F", "2b", 0, 0.5, 0], ["F", "4e", 0.25, 0.25, 0], ["F", "4i", 0.1394, 0, 0.3571], ["F", "8j", 0.082, 0.2425, 0.6585]], "relaxed_in": "r²SCAN+U (U = 3 eV on Cu and 1 eV on Cr)", "starting_structure": "a calculated one from the Alexandria database"}, "values": {"magnetic_order": "ferromagnetic", "kind_of_order_is_decided_in_this_method": false, "net_moment_μB_per_formula_unit": 4.0, "magnetisation_T": 0.21, "site_moments_μB": {"Cu": 0.42, "Cr": 2.41, "F2": 0.06}, "spin_polarisation_at_fermi_level_percent": -100, "whole_band_gap_of_the_insulating_spin_eV": 3.07, "with_spin_orbit": {"sizes_of_spin_moments_μB": {"Cu": 0.41, "Cr": 2.41}, "net_spin_moment_μB_per_formula_unit": 3.99}, "without_it_on_the_same_k_points": {"sizes_of_spin_moments_μB": {"Cu": 0.41, "Cr": 2.41}, "net_spin_moment_μB_per_formula_unit": 4.0}, "list_of_orders": [{"order": "spins opposed in none of the Cu–Cu pairs at 4.00 Å, none of the Cr–Cu pairs at 4.01 Å and all of the Cu–Cu pairs at 4.37 Å", "energy_meV_per_magnetic_atom": -0.3}, {"order": "parallel spins", "energy_meV_per_magnetic_atom": 0}, {"order": "Cr opposed to Cu (spins opposed in none of the Cu–Cu pairs at 4.00 Å, all of the Cr–Cu pairs at 4.01 Å and none of the Cu–Cu pairs at 4.37 Å)", "energy_meV_per_magnetic_atom": 0.9}, {"order": "spins opposed in all of the Cu–Cu pairs at 4.00 Å, all of the Cr–Cu pairs at 4.01 Å and all of the Cu–Cu pairs at 4.37 Å", "energy_meV_per_magnetic_atom": 56}]}, "ground_state": {"method": "r²SCAN+U", "program": "dft", "energy_above_hull_meV_per_atom": 31}, "notes_on_the_results": {"notes": ["By their coarse meshes of k-points, the list's energies can be several meV off.", "The polarisation is averaged over about 0.1 eV, and is negative since it favours the minority spin.", "The crystal's relaxation began in space group P-3m1 with 15 atoms in the primitive cell, and didn't keep that symmetry.", "The lowest calculated mixture of competing phases rests on the fitted energy of Cu, with which that metal's compounds are usually off by 0.1 eV for each of its atoms, and seldom by over 0.3. Alloys and other metal-rich compounds of Cu are left out in r²SCAN+U, and one of them might lower the mixture.", "The magnetic order is undecided, since the lowest states are too close to rank with confidence. One of them has opposed spins and no net moment, and the values are for another. The pairs that F bridges at over 140° are Cu–F–Cu at 4.00 Å (180°) and 4.37 Å (180°); and Cr–F–Cu at 4.01 Å (176°).", "No state is clearly lower than this one, of those found from 22 collinear starts. The list's distances and energies, per Cu or Cr atom, are from rougher runs with fewer k-points, on the structure relaxed from parallel spins. With the full k-points, and relaxed only where that promised a gain, the best other state lies 0.3 meV per Cu or Cr atom lower. That is so slight that parallel spins are shown by convention. The list leaves out further states, from +1.3 up.", "The electrons with a U may settle in several states, and this is the lowest that a search found in this cell. A run that starts from free atoms' orbitals, with high parallel spins, ends instead in another metallic state. That lies 10 meV per atom above the lowest state that a search of the orbitals finds, with both on a starting guess that a learned potential had relaxed and DFT hadn't.", "It is a half-metal, with its gap in the majority spin.", "The crystal comes out as a metal with its U, which suits insulators: a U favours moments, and an order of charges or orbitals that would open a gap can be missed."]}}